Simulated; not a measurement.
{"formula": "Rb2TiF6", "space_group": "Fm-3m", "property": "Seebeck coefficient against doping and temperature", "of": {"carriers": "holes"}, "method": {"name": "Boltzmann equation at a constant relaxation time, on HSE06's bands with spin–orbit coupling, as our own script fitted them to its levels and r²SCAN's", "program": "The DFT code and BoltzTraP2 26.3.1", "known_error": "In our only tests with gaps over 1 eV in r²SCAN, on three oxides and TiCoSb, whose gaps reach 2.2 eV, it fell short of all 14 measured coefficients, typically by a third."}, "notes": ["BoltzTraP2 interpolated the bands from 16 k-points that symmetry leaves distinct, and misses further points near the edges by about 1 meV.", "Each mass is that of one parabolic band with as many holes and the same conductivity or Seebeck coefficient.", "While one sign of carrier conducts, the coefficient depends on how the relaxation time changes with energy, and not on its length. The second set of values has scattering in proportion to the density of states, which in doped crystals missed measurements by more, nearly always falling short, and sometimes had the wrong sign.", "Doping only moves the Fermi level in the static crystal's bands, which is crude at 10²¹ per cm³. Phonon drag and polarons are left out, and whether the crystal can be so doped or so heated isn't calculated.", "The remaining notes are on the crystal's structure and ground state.", "The gap of a halide in r²SCAN is typically 25 to 35% too narrow, by our tests."], "caution": "Some of these results are doubtful; see the notes after them.", "values": {"net_doping_per_cm3": [1e+18, 1e+19, 1e+20, 1e+21], "seebeck_coefficient_microvolt_per_K": {"300 K": [855, 656, 458, 259], "600 K": [893, 695, 496, 297], "900 K": [917, 718, 520, 320]}, "seebeck_coefficient_with_scattering_by_density_of_states_microvolt_per_K": {"300 K": [822, 623, 425, 230], "600 K": [884, 686, 488, 289], "900 K": [927, 728, 530, 332]}, "conductivity_over_relaxation_time_1e18_per_ohm_m_s": {"300 K": [0.0023, 0.023, 0.23, 2.2], "600 K": [0.0014, 0.014, 0.14, 1.4], "900 K": [0.001, 0.01, 0.099, 0.97]}, "fermi_level_below_the_valence_band_top_eV": {"300 K": [-0.2, -0.14, -0.08, -0.02], "600 K": [-0.46, -0.34, -0.22, -0.1], "900 K": [-0.73, -0.55, -0.37, -0.19]}, "conductivity_mass_in_electron_masses": {"300 K": [12, 12, 12, 13], "600 K": [20, 20, 20, 21], "900 K": [28, 28, 28, 29]}, "seebeck_mass_in_electron_masses": {"300 K": [16, 16, 16, 16], "600 K": [11, 11, 11, 11], "900 K": [8.8, 8.8, 8.8, 8.6]}, "highest_power_factor_over_relaxation_time_1e10_W_per_m_K2_s": {"300 K": 15, "600 K": 12, "900 K": 10}, "doping_at_that_power_factor_per_cm3": {"300 K": 1e+21, "600 K": 1e+21, "900 K": 1e+21}, "seebeck_coefficient_at_that_power_factor_microvolt_per_K": {"300 K": 259, "600 K": 297, "900 K": 320}, "gap_of_these_bands_eV": 7.31}, "structure": {"cell": {"a": 8.574}, "sites": [["Rb", "8c", 0.25, 0.25, 0.25], ["Ti", "4a", 0, 0, 0], ["F", "24e", 0.2182, 0, 0]], "relaxed_in": "r²SCAN", "starting_structure": "a calculated one from the Materials Cloud three-dimensional crystals database, as copied in the data set Massive Atomic Diversity"}, "ground_state": {"method": "r²SCAN", "program": "dft", "energy_above_hull_meV_per_atom": 19, "magnetic_order": "none"}, "notes_on_the_results": {"notes": ["The holes are so heavy that they may hop rather than move in bands, which the calculation assumes.", "The bands are r²SCAN's, corrected by a fit to HSE06's own levels at 16 k-points. Near the edges the fit misses a point that is left out of it by about 1 meV, on average.", "The bands have a gap of 7.31 eV, against a gap of 5.64 eV in r²SCAN with spin–orbit coupling.", "Within 0.3 eV of their top, the valence bands have maxima at Γ (one valley, shared by 2 bands), at Γ (one valley, 0.04 eV lower) and at Γ (one valley, shared by 2 bands, 0.23 eV lower).", "The highest power factor is sought among the dopings of 10¹⁷ to 10²¹ per cm³ that give the coefficient the carriers' own sign, and leave the Fermi level within 0.5 eV of the gap. At 300, 600 and 900 K it is still rising at one of those limits.", "The remaining notes are on the crystal's structure and ground state.", "The crystal lies 19 meV per atom above another structure of this formula, one built by analogy with a form of Rb₂HfF₆, in space group P-3m1."]}, "run_times": {"this_property": ["r²SCAN+SOC single point with band energies, 2 runs (9 atoms, 4×4×4 k-mesh): 9 s (bands at 4 k-points) and 12 s (bands at 16 k-points) on 4 vCPUs (AMD EPYC).", "r²SCAN+SOC single point with band energies (9 atoms, 4×4×4 k-mesh, bands at 24 k-points): 7 s on 16 vCPUs (Intel Xeon).", "Gaussian-process model of a hybrid's correction to the bands, 2 runs: 1 s each on 4 vCPUs (AMD EPYC).", "HSE06+SOC single point with band energies (9 atoms, 3×3×3 k-mesh, bands at 12 k-points, light settings): 69 s on 16 vCPUs (Intel Xeon).", "BoltzTraP2, band interpolation and Boltzmann transport (9 atoms, 12 bands, 16 irreducible k-points): 8 s on 4 vCPUs (AMD EPYC).", "BoltzTraP2, band interpolation and search for valleys (9 atoms, 12 bands, 16 irreducible k-points): 3 s on 4 vCPUs (AMD EPYC).", "Together these used 23 vCPU-minutes."]}}